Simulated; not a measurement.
{"molecule": "OAc", "what": "The cross section and rate for the ionisation of the neutral radical of the acetato ligand by electrons, with its polarisability, in the gas", "formula": "C2H3O2", "smiles": "CC([O])=O", "about": "Each species is calculated as one molecule in vacuum, in its lowest form found. Molecules are chosen to fill series, and some have never been made.", "method": {"structure": "The lowest form found of the neutral, a doublet, from starts that the learned potential OrbMol-v2 proposed. It was relaxed in ωB97X-D3(BJ), in PySCF.", "cross_section": "The binary-encounter-Bethe (BEB) model of Kim and Rudd (Phys. Rev. A 50, 3954), a formula with no fitted constant, on the binding and kinetic energies of Hartree–Fock orbitals from PySCF 2.15.1. Those are in def2-TZVP. The level with the largest share (72%) of the orbital that ωB97X-D3(BJ)'s ion lacks is moved to ωB97M-V's vertical ionisation energy, as is any that lies above that, and the others keep Hartree–Fock's energies, which are often too deep. The rates depend strongly on those levels, so they're rougher than the peak. It's the total over all the ions that a collision gives, but leaves out excitation followed by autoionisation. Orbitals of like energies are listed together.", "on_G₀W₀'s_levels": "The same sum, on ωB97X-D3(BJ)'s orbitals in that basis, with their binding energies from PySCF's G₀W₀ (density-fitted, by analytic continuation), and with no level moved. Each estimates a band of the photoelectron spectrum, without spin–orbit coupling, though beyond about 20 eV a real band often breaks up into satellites. Levels that DFT puts deeper than 40 eV only keep DFT's energies, and are marked so. A level's make-up is Löwdin's, in the free atoms' orbitals. Each spin has levels of its own, which only roughly stand for the ion's multiplets.", "dipole_and_polarisability": "ωB97M-V without its VV10 term, in PySCF, with all electrons in x2c-TZVPPall and diffuse functions. The polarisability is the electronic part alone, from the dipole in small static fields."}, "checks_against_measurements": ["On 13 measured peak cross sections of main-group molecules (etchants, CO2 and halides of Si, Ga, Ge and Sn), BEB on Hartree–Fock's levels is off by a mean of 1.54 Å² (20.6%), and it misses the limits that were set beforehand (20% in values, 50% in their differences, and 85% of those with the right sign). Its mean signed error is -9.8%, and its largest is 3.71 Å². Its differences between related molecules are 38% off, and 10 of the 11 that are clearly not zero have the right sign. On those 13, BEB on G₀W₀'s levels is off by 22.7%, and misses the limits too. On 7 more (alcohols, oxides of nitrogen and C2H2), which are too few to judge, the two are off by 12.5% and 20.6%, or 16.1% and 19.5% with a rough value for SiMe4.", "The rates, and the cross sections away from the peak, aren't checked.", "On 240 measured photoelectron bands up to 20 eV, of 50 small closed-shell molecules with no metal (matched in order), G₀W₀ is off by a mean of 0.24 eV (1.6%) and at most 1.0 eV, which passes the limit of 3% that was set beforehand. On 58 measured first bands of closed shells, many with heavy atoms, G₀W₀ is off by a mean of 0.15 eV (1.3%) and at most 0.5 eV, which passes the limit of 3% that was set beforehand. Radicals' aren't checked.", "On 16 measured polarisabilities (of hydrides, halides, three metallocenes and OsO4), ωB97M-V is off by a mean of 0.31 Å³ (3.6%), which passes the limit of 6% that was set beforehand, as do its trends. It had no case like this one, so this counts as unchecked."], "vertical_ionisation_energy_eV": {"ωB97M-V": 11.15, "PBE0-D3(BJ)": 11.11, "r²SCAN-D4": 11.15, "B2GP-PLYP-D3(BJ)": 11.36, "CCSD(T)": 11.35}, "Hartree–Fock_orbitals_[binding_eV,kinetic_eV,electrons]": [[12.1, 61.2, 1, "moved to the ionisation energy"], [12.6, 62.6, 2], [12.9, 58.4, 1], [15.9, 61.7, 1], [16.0, 37.3, 1], [16.0, 41.6, 1], [16.4, 34.2, 2], [17.4, 46.4, 1], [18.5, 41.5, 1], [18.9, 49.2, 2], [18.9, 54.3, 1], [21.2, 61.0, 2], [22.4, 66.8, 1], [28.5, 39.2, 2], [35.2, 77.7, 1], [36.6, 77.3, 1], [39.6, 67.6, 1], [42.2, 74.9, 1], [308.5, 435.9, 4], [560.8, 794.5, 4]], "BEB_cross_section_Å²": {"12 eV": 0.0281, "15 eV": 0.301, "20 eV": 1.24, "30 eV": 3.35, "50 eV": 5.54, "70 eV": 6.31, "100 eV": 6.52, "200 eV": 5.6, "500 eV": 3.49, "1000 eV": 2.17}, "its_peak": {"eV": 94, "Å²": 6.52}, "BEB_rate_coefficient_for_Maxwellian_electrons_m³_per_s": {"kT = 2 eV": {"value": 4.5e-17, "with_the_methods'_highest_and_lowest_ionisation_energies": [4.2e-17, 4.5e-17]}, "kT = 3 eV": {"value": 5.2e-16, "with_the_methods'_highest_and_lowest_ionisation_energies": [5e-16, 5.2e-16]}, "kT = 5 eV": {"value": 4.7e-15, "with_the_methods'_highest_and_lowest_ionisation_energies": [4.6e-15, 4.7e-15]}, "kT = 10 eV": {"value": 3.2e-14, "with_the_methods'_highest_and_lowest_ionisation_energies": [3.2e-14, 3.2e-14]}}, "on_G₀W₀'s_levels": {"G₀W₀_levels_[binding_eV,kinetic_eV,electrons,make-up]": [[11.4, 59.5, 1, "85% O 2p"], [11.9, 66.7, 1, "99% O 2p"], [12.5, 71.2, 2, "98% O 2p"], [13.0, 61.3, 1, "72% O 2p, 22% C 2p"], [14.8, 38.7, 2, "44% C 2p, 29% O 2p"], [15.3, 40.6, 2, "44% C 2p, 28% H 1s"], [16.7, 52.9, 2, "44% O 2p, 32% C 2p"], [16.9, 37.9, 2, "50% C 2p, 34% O 2p"], [17.2, 57.0, 1, "54% O 2p, 21% C 2p"], [17.5, 50.4, 1, "46% O 2p, 33% C 2p"], [18.8, 57.9, 1, "31% O 2p, 21% C 2p"], [19.2, 63.9, 1, "41% O 2p, 22% O 2s"], [25.2, 39.7, 2, "48% C 2s, 24% H 1s"], [30.5, 79.6, 1, "67% O 2s, 28% C 2p"], [31.6, 82.0, 1, "69% O 2s, 27% C 2p"], [34.0, 68.5, 1, "52% O 2s, 27% C 2s"], [35.0, 70.6, 1, "55% O 2s, 24% C 2s"], [282.2, 435.4, 4, "99% C 1s", "DFT's"], [524.3, 793.8, 4, "100% O 1s", "DFT's"]], "BEB_cross_section_Å²": {"12 eV": 0.0232, "15 eV": 0.383, "20 eV": 1.7, "30 eV": 4.12, "50 eV": 6.51, "70 eV": 7.3, "100 eV": 7.45, "200 eV": 6.32, "500 eV": 3.9, "1000 eV": 2.42}, "its_peak": {"eV": 90, "Å²": 7.47}, "BEB_rate_coefficient_for_Maxwellian_electrons_m³_per_s": {"kT = 2 eV": 5.9e-17, "kT = 3 eV": 6.9e-16, "kT = 5 eV": 6e-15, "kT = 10 eV": 4e-14}, "agreement": "Its first level, at 11.35 eV, is 2% above ωB97M-V's vertical ionisation energy. Its peak is 15% above that on Hartree–Fock's levels, and its rate at kT = 3 eV is 32% above theirs."}, "in_ωB97M-V": {"dipole_moment_D": 3.38, "mean_polarisability_Å³": 5.93}, "atoms_in_ωB97X-D3(BJ)_Å": "C 0.000 0.000 0.000; C 1.475 0.215 -0.013; O 2.331 -0.697 -0.082; O 2.035 1.333 0.065; H -0.332 -0.045 1.040; H -0.500 0.835 -0.492; H -0.243 -0.942 -0.491", "run_times": ["ωB97X-D3(BJ) relaxations of a neutral species, with its vibrations, and its single points in four functionals and with spin–orbit coupling, and its ions at that structure, its Hartree–Fock orbitals and its dipole in small fields, in PySCF (7 atoms): 346 s on 4 vCPUs (AMD EPYC).", "ωB97X-D3(BJ) single points of a neutral and its cation, with the neutral's Hartree–Fock orbitals and G0W0 levels, in PySCF (7 atoms): 22 s on 4 vCPUs (AMD EPYC)."]}